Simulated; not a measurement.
{"material": "amorphous SiO₂/largely crystalline HfO₂ with an oxide layer of 50% Gd and 50% P", "family": "dipole layers between amorphous silica and largely crystalline hafnia", "design": {"dopant": "P", "codopant": "Gd", "share": 50}, "added_cations_1e14_per_cm2": {"Gd": 3.63, "P": 3.63}, "method": "Learned potentials made this structure. NEP89 quenched the two films, and PET-MAD relaxed them, and then, with every mass set to 25 u, melted the middle of the stack at 5000 K, held it at 3200 K for 4.5 ps, cooled it to 1400 K in 9 ps and then to 100 K, and relaxed it. r²SCAN in VASP at 420 eV (PAW, Γ point, dipole correction) then relaxed it for up to 12 steps, towards 0.12 eV/Å. Atoms tagged 0 stayed where the potentials put them, and those tagged 2 moved as one body. A threshold shift is the vacuum step of a blank, which is the same stack with a layer of HfO₂, less this stack's. The learned potential is poor for open 4f shells, so it melted Y in place of Gd, and only the DFT relaxation tells the two apart. There Gd is trivalent, with its 4f electrons held in the core, so their levels are left out of the gap. In trials with P alone, no chain of bonds joined the silica to the hafnia in 3 of 16 cells. The shift of such a cell is that of two separate faces with the oxide between them, and not of a bonded gate stack. Our DFT code has no PAW file of Eu, Gd or Yb with 4f in the core, so VASP calculated these cells. The undoped ones are our DFT code's.", "check_against_measurements": "This method missed its check: for six elements, differences between mean shifts were 0.32 V off, where 0.25 was allowed and predicting no change gives 0.44. That supports a large change's direction, and not its size. The other quantities are unchecked. Measured with Gd alone, in other stacks: about −0.35 V from a cap of unknown dose, though +0.11 V without the gate's silicon overlayer (Caraveo-Frescas et al., Applied Physics Letters, 2012). No measured shift was compared for P.", "limits": "There is no silicon channel, gate metal or fixed charge, and the layer was put at the interface by hand. The potentials have no explicit long-range electrostatics. PET-MAD's energies favour large dipoles more than r²SCAN's do, so it probably exaggerates differences between layers. The slab's free faces can set its gap. The melt's height is fixed by an assumed volume for each oxide, which the added thickness mostly repeats.", "note": "This is one small glass. Its step scatters from glass to glass by 0.6 to 1.2 V, depending on the layer, so only the mean of many is a prediction. A state's shares are of its weight inside VASP's PAW spheres, and another division would give other shares.", "zero_of_the_shifts": "The blank only adds HfO₂ to HfO₂, which should shift nothing, yet its vacuum step lies 0.26 ± 0.05 V from that of the stack with no layer, for an unknown cause. So the zero of these shifts is unsure by about that much, and those from the blank were mostly more negative than the measured ones.", "threshold_shift_of_all_cells_V": {"mean": -0.364, "standard_error": 0.089, "cells": 127, "mean_from_the_stack_with_no_layer": -0.092}, "r2SCAN": {"vacuum_step_hafnia_less_silica_eV": -1.335, "slab_gap_eV": 3.884, "highest_filled_state_shares": {"O": 0.91, "Si": 0.0, "Hf": 0.09, "P": 0.0, "Gd": 0.0}, "lowest_empty_state_shares": {"O": 0.15, "Si": 0.0, "Hf": 0.82, "P": 0.01, "Gd": 0.01}, "threshold_shift_V": -0.088, "largest_force_left_eV_per_angstrom": 0.406, "dopants": {"Gd": {"effective_coordination_number": 5.27, "oxygen_bond_angstrom": 2.296, "share_of_its_oxygens_on_Si": 0.38, "share_of_its_oxygens_on_Hf": 0.31}, "P": {"effective_coordination_number": 3.84, "oxygen_bond_angstrom": 1.53, "share_of_its_oxygens_on_Si": 0.07, "share_of_its_oxygens_on_Hf": 0.6}}, "Si_O_Si_bridges": 45, "oxygens_on_one_Si": 6, "O_O_bonds": 0}, "structure_from_the_learned_potentials": {"cell_angstrom": [10.5, 10.5, 30.0], "elements": "O O Si O O O O O O Si Si O Si Si Si O O O Si O O O Si O O O Si Si O O Si O O O Si O Si O O Si O O O O O Si O Si O Si Si O O Si Si Si O O O O O Si O O O O Si Si O O O O Hf Hf O Hf O O Hf O Hf O O Hf Hf O Hf O Hf O O O O O O Hf O O O O O Hf O Hf O O Hf Hf O O Hf O O O O O O O O O Hf O O O O Hf O O Hf Hf Hf O O Hf O Hf Hf O O O O O Hf O O O P O O O O Gd O Gd O P O Gd O O O P O P O O Gd O", "tags": "100001000111110101000100000111101001000111011101100111001001000100101010111212121111222121222211111122111121212122212122121122121111222222221122111111111111111111111111", "positions_angstrom": [[5.316, 4.316, 10.333], [2.27, 1.735, 8.548], [4.449, 5.534, 6.351], [8.019, 7.15, 5.358], [8.524, 3.012, 6.583], [10.406, 5.078, 10.651], [5.318, 6.712, 5.61], [0.569, 9.319, 8.798], [6.514, 10.289, 7.848], [2.823, 0.78, 9.731], [2.484, 7.522, 12.285], [5.877, 8.633, 9.993], [2.404, 3.186, 10.954], [2.394, 0.125, 12.537], [6.81, 8.898, 8.666], [3.247, 4.144, 14.953], [5.598, 1.404, 5.986], [8.336, 9.046, 9.282], [6.651, 0.181, 6.25], [6.735, 7.722, 7.556], [9.37, 0.597, 8.002], [4.012, 0.36, 12.748], [8.494, 4.187, 7.695], [1.124, 5.967, 8.474], [9.398, 8.479, 7.049], [2.342, 7.92, 7.327], [1.857, 1.486, 6.961], [9.992, 3.522, 10.306], [3.531, 2.069, 10.51], [1.858, 6.806, 13.581], [7.729, 2.645, 12.364], [7.057, 4.287, 8.396], [4.637, 4.957, 12.815], [2.818, 5.676, 6.257], [5.484, 4.293, 8.74], [2.636, 3.298, 12.564], [4.62, 2.615, 6.483], [8.17, 0.663, 5.814], [8.886, 5.684, 7.279], [5.638, 7.966, 11.502], [2.05, 9.05, 12.848], [6.31, 6.472, 11.41], [1.88, 10.378, 6.729], [4.029, 7.7, 11.804], [0.861, 2.706, 10.676], [1.296, 5.747, 10.08], [4.791, 5.529, 7.946], [3.868, 3.729, 13.508], [6.313, 8.702, 12.75], [1.972, 9.331, 7.962], [1.638, 6.504, 7.007], [8.812, 2.779, 11.137], [1.359, 0.875, 13.477], [5.848, 4.978, 11.716], [9.27, 1.555, 6.679], [6.573, 7.714, 5.936], [1.663, 7.08, 10.92], [0.367, 1.914, 6.402], [4.869, 4.063, 5.751], [6.529, 1.511, 12.149], [4.868, 2.918, 8.085], [9.285, 6.987, 6.397], [3.149, 9.836, 8.954], [7.036, 4.116, 12.371], [9.59, 3.572, 8.723], [6.321, 9.27, 5.464], [5.388, 1.079, 13.256], [9.541, 9.507, 8.305], [1.98, 0.212, 10.981], [3.066, 2.214, 6.164], [2.508, 4.656, 10.278], [0.346, 6.641, 6.006], [4.565, 1.581, 19.795], [8.674, 1.79, 20.303], [10.434, 0.698, 20.967], [3.155, 0.753, 23.104], [10.227, 8.468, 20.969], [8.405, 9.845, 22.626], [4.823, 8.165, 20.534], [6.654, 7.44, 24.639], [9.389, 10.034, 17.043], [0.849, 9.951, 18.575], [6.899, 8.745, 20.316], [6.594, 10.09, 18.772], [10.154, 6.0, 23.116], [3.151, 4.626, 24.589], [8.408, 3.336, 24.212], [6.838, 6.245, 20.998], [4.906, 8.588, 24.21], [7.282, 9.754, 16.897], [1.406, 7.117, 22.823], [4.903, 1.871, 22.819], [4.905, 7.119, 22.821], [3.153, 9.877, 24.572], [5.721, 1.338, 18.043], [8.541, 7.608, 20.675], [8.976, 1.306, 16.363], [9.115, 5.399, 17.47], [4.736, 10.098, 19.77], [0.66, 5.996, 18.545], [10.153, 7.439, 24.638], [3.155, 6.0, 23.116], [4.429, 6.171, 20.0], [1.308, 2.24, 20.442], [2.69, 1.644, 18.788], [7.946, 3.698, 19.673], [6.654, 6.003, 23.113], [2.223, 0.321, 17.352], [10.159, 2.186, 24.632], [6.087, 0.371, 14.549], [8.405, 8.59, 24.211], [9.678, 5.933, 20.866], [8.41, 4.595, 22.633], [1.409, 1.87, 22.814], [1.4, 9.842, 22.625], [6.654, 1.285, 20.669], [6.657, 9.882, 24.582], [1.69, 4.208, 19.975], [4.91, 9.843, 22.626], [10.16, 4.629, 24.59], [1.25, 9.482, 20.537], [3.155, 2.183, 24.639], [4.564, 3.686, 19.491], [10.338, 2.452, 18.938], [4.9, 4.593, 22.633], [4.904, 3.336, 24.214], [7.559, 6.499, 15.795], [6.655, 4.629, 24.584], [3.031, 5.202, 18.879], [6.218, 4.825, 19.784], [10.017, 4.42, 19.637], [2.872, 8.334, 20.613], [8.403, 7.119, 22.822], [10.157, 0.751, 23.106], [6.655, 2.189, 24.635], [1.405, 8.586, 24.21], [6.655, 0.754, 23.107], [3.157, 7.437, 24.642], [10.154, 9.88, 24.581], [8.406, 1.87, 22.819], [10.086, 3.167, 21.21], [2.93, 1.021, 21.055], [1.408, 3.335, 24.212], [1.405, 4.591, 22.631], [9.147, 9.131, 15.109], [0.748, 10.383, 16.016], [2.388, 3.36, 15.993], [9.172, 7.672, 18.521], [5.033, 7.856, 15.874], [6.665, 5.643, 18.023], [5.289, 8.195, 18.36], [6.887, 1.752, 16.081], [2.813, 1.884, 16.058], [0.711, 8.44, 14.652], [4.907, 2.536, 13.888], [7.566, 5.383, 16.778], [0.918, 3.447, 15.637], [10.366, 1.774, 14.685], [3.38, 6.794, 17.54], [2.725, 4.075, 17.293], [3.398, 9.265, 17.081], [4.293, 7.973, 17.175], [8.463, 2.315, 13.762], [10.074, 6.703, 17.727], [0.135, 7.35, 16.507], [8.528, 0.249, 18.937], [6.898, 8.658, 14.846], [7.348, 3.968, 16.314]]}, "structure_after_r2SCAN": {"cell_angstrom": [10.5, 10.5, 30.0], "elements": "O O Si O O O O O O Si Si O Si Si Si O O O Si O O O Si O O O Si Si O O Si O O O Si O Si O O Si O O O O O Si O Si O Si Si O O Si Si Si O O O O O Si O O O O Si Si O O O O Hf Hf O Hf O O Hf O Hf O O Hf Hf O Hf O Hf O O O O O O Hf O O O O O Hf O Hf O O Hf Hf O O Hf O O O O O O O O O Hf O O O O Hf O O Hf Hf Hf O O Hf O Hf Hf O O O O O Hf O O O P O O O O Gd O Gd O P O Gd O O O P O P O O Gd O", "tags": "100001000111110101000100000111101001000111011101100111001001000100101010111212121111222121222211111122111121212122212122121122121111222222221122111111111111111111111111", "positions_angstrom": [[5.334, 4.336, 10.33], [2.27, 1.735, 8.548], [4.449, 5.534, 6.351], [8.019, 7.15, 5.358], [8.524, 3.012, 6.583], [10.449, 5.076, 10.647], [5.318, 6.712, 5.61], [0.569, 9.319, 8.798], [6.514, 10.289, 7.848], [2.847, 0.787, 9.709], [2.583, 7.465, 12.229], [5.853, 8.639, 9.947], [2.449, 3.179, 10.917], [2.436, 0.099, 12.462], [6.81, 8.898, 8.666], [3.264, 4.284, 14.872], [5.598, 1.404, 5.986], [8.335, 9.043, 9.281], [6.651, 0.181, 6.25], [6.735, 7.722, 7.556], [9.37, 0.597, 8.002], [4.026, 0.44, 12.676], [8.494, 4.187, 7.695], [1.124, 5.967, 8.474], [9.398, 8.479, 7.049], [2.342, 7.92, 7.327], [1.857, 1.486, 6.961], [10.028, 3.526, 10.294], [3.584, 2.067, 10.472], [1.934, 6.817, 13.534], [7.751, 2.686, 12.334], [7.057, 4.287, 8.396], [4.683, 5.009, 12.764], [2.818, 5.676, 6.257], [5.484, 4.293, 8.74], [2.671, 3.294, 12.533], [4.62, 2.615, 6.483], [8.17, 0.663, 5.814], [8.886, 5.684, 7.279], [5.693, 7.968, 11.45], [2.218, 9.014, 12.675], [6.424, 6.5, 11.369], [1.88, 10.378, 6.729], [4.123, 7.599, 11.742], [0.899, 2.711, 10.653], [1.336, 5.735, 10.061], [4.791, 5.529, 7.946], [3.898, 3.803, 13.462], [6.352, 8.798, 12.637], [1.972, 9.331, 7.962], [1.638, 6.504, 7.007], [8.871, 2.782, 11.149], [1.336, 0.647, 13.474], [5.904, 5.025, 11.681], [9.27, 1.555, 6.679], [6.573, 7.714, 5.936], [1.743, 7.064, 10.865], [0.367, 1.914, 6.402], [4.869, 4.063, 5.751], [6.538, 1.586, 12.08], [4.868, 2.918, 8.085], [9.285, 6.987, 6.397], [3.149, 9.836, 8.954], [7.096, 4.169, 12.33], [9.59, 3.572, 8.723], [6.321, 9.27, 5.464], [5.401, 1.15, 13.188], [9.541, 9.507, 8.305], [1.952, 0.287, 10.943], [3.066, 2.214, 6.164], [2.55, 4.64, 10.232], [0.346, 6.641, 6.006], [4.618, 1.817, 19.573], [8.73, 2.06, 20.101], [10.504, 0.962, 20.753], [3.224, 1.07, 22.867], [10.274, 8.722, 20.824], [8.473, 10.162, 22.388], [4.896, 8.404, 20.342], [6.722, 7.757, 24.401], [9.442, 10.176, 16.938], [0.963, 10.21, 18.468], [6.955, 9.003, 20.121], [6.651, 10.347, 18.603], [10.223, 6.318, 22.878], [3.219, 4.944, 24.352], [8.476, 3.653, 23.974], [6.896, 6.537, 20.777], [4.974, 8.905, 23.972], [7.347, 9.983, 16.76], [1.474, 7.434, 22.586], [4.972, 2.189, 22.581], [4.974, 7.436, 22.583], [3.221, 10.194, 24.335], [5.786, 1.567, 17.858], [8.602, 7.88, 20.455], [9.122, 1.479, 16.276], [9.206, 5.657, 17.41], [4.808, 10.356, 19.586], [0.749, 6.293, 18.439], [10.222, 7.756, 24.401], [3.223, 6.317, 22.878], [4.466, 6.406, 19.859], [1.351, 2.467, 20.187], [2.791, 1.865, 18.536], [7.999, 3.957, 19.51], [6.722, 6.32, 22.875], [2.271, 0.492, 17.187], [10.227, 2.504, 24.394], [6.098, 0.447, 14.464], [8.473, 8.908, 23.973], [9.698, 6.213, 20.629], [8.478, 4.912, 22.395], [1.477, 2.188, 22.576], [1.469, 10.16, 22.388], [6.715, 1.562, 20.491], [6.726, 10.2, 24.344], [1.752, 4.426, 19.794], [4.979, 10.161, 22.389], [10.228, 4.946, 24.352], [1.312, 9.701, 20.387], [3.223, 2.5, 24.401], [4.631, 3.945, 19.222], [10.372, 2.726, 18.72], [4.969, 4.91, 22.395], [4.973, 3.653, 23.976], [7.685, 6.68, 15.676], [6.724, 4.947, 24.346], [3.128, 5.383, 18.727], [6.286, 5.06, 19.634], [10.098, 4.679, 19.455], [2.96, 8.604, 20.451], [8.472, 7.437, 22.584], [10.225, 1.069, 22.868], [6.723, 2.506, 24.397], [1.474, 8.904, 23.972], [6.723, 1.071, 22.869], [3.226, 7.754, 24.404], [10.223, 10.198, 24.343], [8.475, 2.188, 22.581], [10.16, 3.425, 20.996], [2.993, 1.312, 20.831], [1.476, 3.653, 23.974], [1.474, 4.909, 22.393], [9.185, 9.313, 15.022], [0.779, 10.472, 15.951], [2.22, 3.663, 15.83], [9.324, 8.014, 18.265], [5.07, 7.982, 15.729], [6.755, 5.875, 17.892], [5.314, 8.43, 18.196], [7.037, 1.937, 15.883], [2.427, 2.13, 15.856], [0.725, 8.652, 14.439], [4.931, 2.607, 13.847], [7.68, 5.587, 16.676], [0.817, 3.863, 15.332], [10.48, 1.914, 14.611], [3.451, 6.958, 17.403], [2.533, 4.314, 17.149], [3.425, 9.419, 16.882], [4.335, 8.146, 17.019], [8.435, 2.375, 13.764], [10.206, 6.955, 17.546], [0.274, 7.452, 16.274], [8.581, 0.485, 18.789], [6.971, 8.76, 14.746], [7.497, 4.174, 16.23]]}, "run_times": ["melt and quench of 2 cells with the learned potential PET-MAD, 64 runs (168 atoms): 2,026 to 5,715 s each on 4 vCPUs (AMD EPYC, Intel Xeon).", "r²SCAN relaxation in VASP, 127 runs (168 atoms): 1,042 to 12,945 s each on 16 vCPUs (AMD EPYC, Intel Xeon).", "HSE06 single point in VASP, 4 runs (168 atoms): 2,112 to 3,821 s each on 16 vCPUs (AMD EPYC)."]}